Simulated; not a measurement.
{"formula": "K2Be3Mn2F12", "space_group": "P2_13", "property": "magnetic ordering temperature, exchange couplings and magnons", "method": {"name": "r²SCAN+U (U = 1.7 eV on Mn) fit to collinear orders' energies, with a classical Monte Carlo", "program": "The DFT code and UppASD 6.0.2", "known_error": "On oxides and fluorides with a U it was mostly too low, and came within a quarter of the measured ordering temperature for 7 of 9 in our first test but only 1 of 11 in a second, where it gave 0.1 to 2 times the measured one, and it was far too high for a ferromagnetic iodide."}, "notes": ["These values belong to the calculated collinear order, which may well not be the real one, and another order would have others.", "The couplings are from the energies of collinear orders, with the relaxed crystal held. 13 runs were made, in cells of up to 152 atoms. The k-meshes have 8 to 27 points.", "The model leaves out anisotropy, which can hold a collinear order against a small gain.", "The Curie–Weiss temperature is much rougher than an ordering temperature, and can have the wrong sign where couplings compete.", "A coupling's neighbours are the number of such pairs that an atom of its first site has, on average.", "With the same couplings, quantum spins S would have mean-field and Curie–Weiss temperatures (S + 1)/S times as large as these classical ones.", "With a U the couplings and magnons may still be too strong. Classical spins order too low, which can hide that in the temperature.", "An element's sites are numbered as they come in the structure.", "The remaining notes are on the crystal's structure and ground state.", "In our tests on five chlorides and bromides, the gap in r²SCAN with a U was up to 1.5 eV too narrow. We have tested no fluoride, whose gap may be several eV too narrow.", "r²SCAN+U can choose the wrong magnetic order, or give one to a crystal that really has none."], "caution": "Some of these results are doubtful; see the notes after them.", "structure": {"cell": {"a": 10.121}, "sites": [["K", "4a", 0.0472, 0.0472, 0.0472], ["K", "4a", 0.8059, 0.8059, 0.8059], ["Be", "12b", 0.012, 0.2218, 0.3746], ["Mn", "4a", 0.3289, 0.3289, 0.3289], ["Mn", "4a", 0.5897, 0.5897, 0.5897], ["F", "12b", 0.0075, 0.0836, 0.7316], ["F", "12b", 0.0097, 0.0802, 0.3172], ["F", "12b", 0.0428, 0.8211, 0.2274], ["F", "12b", 0.0821, 0.8474, 0.7601]], "relaxed_in": "r²SCAN+U (U = 1.7 eV on Mn)", "starting_structure": "a measured one from the Crystallography Open Database"}, "values": {"curie_temperature_K": null, "mean_field_temperature_K": null, "curie_weiss_temperature_K": -1.2, "model_keeps_the_order": false, "magnon_bandwidth_meV": null, "mean_spins_with_what_they_induce_μB": {"Mn1": 5.0, "Mn2": 5.0}, "chief_couplings": [{"pair": "Mn1–Mn2", "distance_Å": 4.57, "neighbours": 1, "spins": "opposed", "J_meV": -0.03}, {"pair": "Mn1–Mn2", "distance_Å": 4.95, "neighbours": 3, "spins": "opposed", "J_meV": 0.02}, {"pair": "Mn1–Mn2", "distance_Å": 6.42, "neighbours": 3, "spins": "opposed", "J_meV": -0.09}, {"pair": "Mn1–Mn2", "distance_Å": 8.36, "neighbours": 3, "spins": "opposed", "J_meV": 0.0}, {"pair": "Mn2–Mn2", "distance_Å": 6.28, "neighbours": 6, "spins": "parallel", "J_meV": -0.01}, {"pair": "Mn1–Mn1", "distance_Å": 6.34, "neighbours": 6, "spins": "parallel", "J_meV": -0.02}, {"pair": "Mn1–Mn1", "distance_Å": 8.51, "neighbours": 6, "spins": "parallel", "J_meV": 0.0}]}, "ground_state": {"method": "r²SCAN+U", "program": "dft", "energy_above_hull_meV_per_atom": 5, "magnetic_order": "ferrimagnetic", "kind_of_order_is_decided_in_this_method": false}, "notes_on_the_results": {"notes": ["They are fitted to E = −Σ J e·e over pairs of unit vectors, so a positive J favours parallel spins. There are 7 couplings, out to 8.5 Å, which take in those of longer bonds. The fit misses the energies by 0.00 meV per spin, where those energies span 0.24 meV per spin.", "All of one atom's couplings add up to: Mn1 +0.13, Mn2 +0.19 meV. In such a sum each counts as positive where it favours this order. In the model, parallel spins lie 0.24 meV per spin above this order, with the structure held.", "Cooled in UppASD, the model ends in a spiral or canted state, 0.01 meV per spin below this order. That gain is 15.8% of the cooled state's energy. In that state the Mn1–Mn2 pairs at 4.95 Å that are opposed in this order have a mean cosine of +0.18, and the Mn1–Mn2 pairs at 6.42 Å that are opposed in this order have a mean cosine of −0.70.", "In a classical Monte Carlo (UppASD) the cooled state orders at 0.10 K, against 0.74 K in mean field. Since that state isn't the collinear order that was calculated, neither of its temperatures is given as a value.", "The remaining notes are on the crystal's structure and ground state.", "The magnetic order is undecided, since the lowest states are too close to rank with confidence. Its opposed Mn moments are equal, as in an antiferromagnet, and it counts as ferrimagnetic only because no symmetry relates their sites."]}, "run_times": {"this_property": ["r²SCAN+U single point, 13 runs (spin-polarised): from 27 s to 1.7 min (both of those: 76 atoms, 3×3×3 k-mesh) on 16 vCPUs, summing to 15 min.", "UppASD, classical Heisenberg Monte Carlo temperature scan with the model's ground state (8 spins and 76 couplings per cell, supercells of some thousands of spins): 32 s on 16 vCPUs (AMD EPYC).", "Together these used 4.3 vCPU-hours."]}}